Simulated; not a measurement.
{"formula": "ScHf2Co", "space_group": "Cmcm", "property": "electric field gradients and quadrupole couplings", "method": {"name": "r²SCAN", "program": "dft", "known_error": "In our tests on 74 crystals, none a known magnet or with a U, 83 quadrupole couplings lay typically 10% from the measured ones, but small ones can be far off, and in four salts with nearly degenerate d orbitals Fe's Mössbauer splittings were mostly 1.6 to 3 times too large."}, "notes": ["The gradients are for atoms at rest. Vzz is the tensor's principal value of largest size. A coupling is the size of eQVzz/h, for the isotope's tabulated quadrupole moment Q (Stone, IAEA, INDC(NDS)-0833, 2021).", "Spin–orbit coupling is left out, which can move the gradients at and beside Hf. In our tests it moved some heavy elements' by next to nothing, and Bi's in Bi₂Se₃ by over half.", "The gradients are those of the magnetic state, whose order, uneven filling of the orbitals or slight distortion can give a site a gradient or an asymmetry that the structure's symmetry forbids. Where it makes a site's atoms differ, the largest is given. An NQR line leaves out the hyperfine field of that order, which would split it.", "The remaining notes are on the crystal's structure and ground state.", "r²SCAN puts the magnetic metals Cr, Fe and Co too low in energy beside many of their compounds, so one that has been made can seem unstable, most of all where that element is among its competing phases."], "caution": "Some of these results are doubtful; see the notes after them.", "values": {"sites": {"Sc": {"Vzz_1e21_V_per_m2": -1.95, "asymmetry": 0.56, "Vzz_axis": "along b (towards a neighbouring Co)", "isotope": "45Sc", "quadrupole_coupling_size_MHz": 10.4, "highest_NQR_line_MHz": 2.15}, "Hf": {"Vzz_1e21_V_per_m2": 11.6, "asymmetry": 0.57, "isotope": "177Hf", "quadrupole_coupling_size_MHz": 941, "highest_NQR_line_MHz": 195}, "Co": {"Vzz_1e21_V_per_m2": -3.15, "asymmetry": 0.67, "isotope": "59Co", "quadrupole_coupling_size_MHz": 32.0, "highest_NQR_line_MHz": 6.53}}}, "structure": {"cell": {"a": 4.321, "b": 10.669, "c": 6.797}, "sites": [["Sc", "4c", 0, 0.0485, 0.25], ["Hf", "8f", 0, 0.3512, 0.0363], ["Co", "4c", 0, 0.7992, 0.25]], "relaxed_in": "r²SCAN", "starting_structure": "a calculated one from the Alexandria database"}, "ground_state": {"method": "r²SCAN", "program": "dft", "energy_above_hull_meV_per_atom": 124, "magnetic_order": "ferromagnetic", "kind_of_order_is_decided_in_this_method": false}, "notes_on_the_results": {"notes": ["At Hf and Co, a coarser mesh of k-points may change the gradient by up to a quarter, or by 0.04 × 10²¹ V/m² where it is small.", "The remaining notes are on the crystal's structure and ground state.", "The magnetic order is undecided, since the lowest states are too close to rank with confidence. DFT often gives a metal weak moments that the real one lacks, so this one's may not be real."]}, "run_times": {"this_property": ["r²SCAN single point with electric field gradients, 2 runs (8 atoms, spin-polarised): 1.8 min (1,344 k-points) and 3.7 min (2,700 k-points) on 16 vCPUs (Intel Xeon)."]}}